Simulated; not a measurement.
{"property": "capture of carriers at a defect's level", "host": "α-Al₂O₃", "formula": "Al2O3", "space_group": "R-3c", "defect": "Y on a site of Al next to an interstitial H", "symbol": "Y_Al–H_i", "level": "(+1/0)", "method": "Every value is calculated by DFT, and not measured, in our plane-wave PAW DFT code. Each is under its method's name: the screened hybrid HSE06; DD-r²SCAN, which is r²SCAN with a share of 1/ε∞ = 0.322 of unscreened exact exchange; the middle-range hybrid HISS; or plain r²SCAN, whose gap is too narrow. The cell has 190 sites, on r²SCAN's lattice, with one mean-value k-point and smooth cutoffs centred on 510 eV (HSE06 and HISS) and 540 eV (DD-r²SCAN and r²SCAN). Each charge's start came from a search of many sites, shapes and spins in r²SCAN and HSE06, on an earlier build. HSE06 relaxed those starts. To find two states that a downhill path joins, one charge's structure is then given the other charge and relaxed. Each method relaxed both states at those spins, and followed each along the line through the minima, with closed shells kept unpolarised. Lower electronic states were searched for at both minima's structures, and not at the other points. The points take a looser SCF tolerance than the default, which moved a test's energy by under 0.2 meV. Where the carrier leaves its orbital on the defect, the difference of the two curves is extended as a straight line. Levels have Kumagai and Oba's correction (Phys. Rev. B 89, 195205), and count from that method's own band edges. The ions beyond the cell are added, as a second vibration that a point charge displaces, to the relaxation energies, Huang–Rhys factors, light, barriers and cross-sections. Cross-sections follow Alkauskas, Yan and Van de Walle (Phys. Rev. B 90, 075202), on each method's anharmonic curves. All take HSE06's electron–phonon coupling with the bands within 26 meV of the edge, uncorrected for the cell's charge, and a point charge's Sommerfeld factor at HSE06's harmonic mean mass. That analysis is by our own code. There is no spin–orbit coupling, dispersion term, vibrational entropy or narrowing of the gap by vibrations.", "lab_check": {"result": "This kind missed most of the marks that were set before it was compared with measurements. Only its levels passed. The figures are HSE06's, mostly for Si, Ge and GaN, and no gate oxide or silicon nitride was checked.", "levels": "Passed in HSE06 and DD-r²SCAN, and missed in the other two. 55 of 57 were found, and missed by 0.13 eV on average (10% of the gap), and by up to 0.67. DD-r²SCAN's missed by 0.13, HISS's by 0.18 and r²SCAN's by 0.28. Differences within a host missed by 0.14 eV, which is 90% of their mean size, though those over 0.2 eV had the right sign in 93% of pairs. The only three in oxides (Ga₂O₃ and ZnO) were all about 0.4 eV too shallow (34 to 71% of their depth). HSE06's gaps of GaN and AlN are 8% too narrow, and the other hybrids' 5 to 16% too wide. Oxides' gaps may be further off.", "relaxation_energies": "Missed. 20 were too large by 0.17 eV on average (53% of the measured mean), as an offset and not a factor, and the other hybrids' were larger still. In GaN about 0.07 eV of that comes from how the measured ones are defined. Changes within a host were good to 28%, and those over 0.1 eV had the right sign in 96% of pairs. Ten phonon energies were 37% too low, largely as they leave out the ions beyond the cell.", "light": "Missed. All 16 energies were too low, by 0.45 eV on average (17%; DD-r²SCAN's missed by 12% and HISS's by 11%) and by up to 1.3 in ZnO, though changes over 0.2 eV within a host all had the right sign. Ten widths in GaN were within 11% on average, but their order was unreliable.", "cross_sections": "Missed badly. 30 of 44 got a value. The 16 that release under three times their relaxation energy were off by a median factor of 10, and by up to 10⁵. The other 14 were off by a median factor of about 6,000, and by up to 10¹⁰ or more, nearly all too low, as were all 7 at attractive centres.", "barriers": "Missed. The cross-sections' own had a value for only 11, which missed by 0.02 eV on average, or as much as their size. Of the 16 classical barriers on the curves, 8 were under 0.1 eV, and the rest were 0.12 to 2.3 eV. So a high barrier or a small cross-section here doesn't show that the real capture is slow."}, "known_error": "A random sample, of 69 levels of 25 defects, was repeated in HSE06 in a cell about twice as large, at one k-point. In gaps over 2 eV the levels moved by 0.3% of the gap on average, the relaxation energies by 1.5% of their mean and the barriers by 5% of theirs. In narrower gaps those were 1.3%, 7% and 27%, the last mostly in a few cases. Cross-sections typically moved under twofold, but at worst by over 10⁵ (in Ge). By the later, fuller set of those repeats, about one in nine distances between the minima, and one in seven Huang–Rhys factors, moved by 10% or more. Searching 26 crossings in all coordinates changed their barriers by about 20% of their mean, and lowered 5 by over 0.1 eV. In a small cell, VASP's HSE06 repeated 172 sums of the two relaxation energies to 0.3% of their mean in the wider gaps, and to 0.5% in the narrower. In one more it ended in another electronic state, and was 55% higher. A barrier that rests on an extended curve is rough. Searching 61 defects again, with three times the random moves, found a lower state at 7 of their 183 stable charges (4%).", "definitions": "Q is the mass-weighted distance along the straight line from the higher charge's minimum (x = 0) to the lower's (x = 1). A charge's relaxation energy is its energy at the other's structure above its own minimum. Its phonon energy is from the cell's curvature along Q about that minimum, and its Huang–Rhys factor counts the phonons in its relaxation. A barrier on the curves is the least classical energy at which the two states meet, with the carrier at its band's edge. Tunnelling or a crossing off the line can make a real activation energy far lower, and a repulsive centre's field adds to it. Marcus's is (released − λ)²/4λ, for the mean relaxation energy λ, where the two are within twofold. A capture is inverted if it releases more than the final charge's relaxation energy. Light's energies are vertical ones, between the level and that band's edge. They're given where they lie in the gap and both charges keep the carrier on the defect, and don't show that it glows. A width is at half height, for a Gaussian. It takes one vibration along the line for all those in the cell, and so is narrower than they would give wherever soft and stiff ones both take part. A cross-section is for direct capture by many phonons alone, into one final structure, and is the coefficient over √(3kT/m), with the density-of-states mass. It leaves out capture through excited or hydrogen-like states, other vibrations, Auger capture and light, so a real one can be far larger. The carrier is taken to be in its band, though many oxides trap holes by themselves. A host's atom between the sites, with an empty site beside it, has sometimes just swung aside by about 1 Å, with its bonds whole. A small v is a vacancy.", "notes_with_values_in_HSE06_unless_they_name_another_method": ["Some of these results are doubtful; see the notes after them."], "band_gap_eV": {"HSE06": 8.11, "DD-r²SCAN": 10.15, "HISS": 9.45, "r²SCAN": 7.15}, "level_above_valence_band_eV": {"HSE06": 7.96, "DD-r²SCAN": 9.13, "HISS": 8.8, "r²SCAN": 7.12}, "distance_between_the_minima_u½Å": {"HSE06": 1.72, "DD-r²SCAN": 1.83, "HISS": 1.82, "r²SCAN": 1.67}, "longest_move_of_an_atom_Å": {"HSE06": 0.2, "DD-r²SCAN": 0.22, "HISS": 0.22, "r²SCAN": 0.19}, "part_of_each_relaxation_energy_from_ions_beyond_the_cell_eV": 0.39, "states": [{"charge": 1, "net_spin_μB": 0, "structure_in_HSE06": "One H lies between the sites, with 1 O at 0.98 Å. One Y lies 0.31 Å from a 6-fold site of Al, with 6 O at 2.04 to 2.39 Å. Those two atoms are 3.12 Å apart.", "relaxation_energy_eV": {"HSE06": 1.61, "DD-r²SCAN": 1.8, "HISS": 1.79, "r²SCAN": 1.54}, "phonon_energy_meV": {"HSE06": 60, "DD-r²SCAN": 60, "HISS": 60, "r²SCAN": 59}, "Huang_Rhys_factor": {"HSE06": 24.0, "DD-r²SCAN": 27.0, "HISS": 27.0, "r²SCAN": 23.0}}, {"charge": 0, "net_spin_μB": 1, "structure_in_HSE06": "One H lies between the sites, with 1 O at 0.98 Å. One Y lies 0.33 Å from a 6-fold site of Al, with 6 O at 2.08 to 2.43 Å. Those two atoms are 3.18 Å apart.", "relaxation_is_a_rough_one_from_an_extended_curve_in": "HSE06, DD-r²SCAN, HISS and r²SCAN", "relaxation_energy_eV": {"HSE06": 1.04, "DD-r²SCAN": 1.23, "HISS": 1.2, "r²SCAN": 1.25}, "phonon_energy_meV": {"HSE06": 47, "DD-r²SCAN": 50, "HISS": 49, "r²SCAN": 44}, "Huang_Rhys_factor": {"HSE06": 17.0, "DD-r²SCAN": 20.0, "HISS": 20.0, "r²SCAN": 23.0}}], "electron_capture": {"reaction": "Y_Al–H_i(+1) + e⁻ → Y_Al–H_i(0)", "centre": "attractive", "energy_released_eV": {"HSE06": 0.15, "DD-r²SCAN": 1.02, "HISS": 0.65, "r²SCAN": 0.03}, "barrier_rests_on_an_extended_curve_in": "HSE06, DD-r²SCAN, HISS and r²SCAN", "barrier_on_the_curves_eV": {"DD-r²SCAN": 0.01, "HISS": 0.08}, "Marcus's_barrier_eV": {"HSE06": 0.26, "DD-r²SCAN": 0.04, "HISS": 0.12, "r²SCAN": 0.33}, "absorbed_light_that_frees_the_carrier_eV": {"HSE06": 1.76, "DD-r²SCAN": 2.81, "HISS": 2.43, "r²SCAN": 1.57}, "doubts_on_the_cross_section": "An attractive centre often captures much faster through its hydrogen-like states. A value over 1.1e-13 cm² passes what s-wave scattering allows at 300 K, so it only shows that the capture is very fast.", "direct_multiphonon_cross_section_at_300_K_cm²": {"HSE06": 3.6e-15, "DD-r²SCAN": 3.5e-12, "HISS": 4.7e-13, "r²SCAN": 7.7e-17}, "its_range_among_the_hybrids_in_decades": 3.0, "in_HSE06": {"coupling_eV_per_u½Å": 0.36, "coupling_taken_at": "Y_Al–H_i(0)", "Sommerfeld_factor_at_300_K": 10.0, "coefficient_at_300_K_cm³_per_s": 6.8e-08, "cross_section_cm²": {"150 K": 1e-15, "450 K": 1.1e-14}, "its_activation_energy_near_300_K_eV": 0.07}}, "hole_capture": {"reaction": "Y_Al–H_i(0) + h⁺ → Y_Al–H_i(+1)", "centre": "neutral", "energy_released_eV": {"HSE06": 7.96, "DD-r²SCAN": 9.13, "HISS": 8.8, "r²SCAN": 7.12}, "barrier_on_the_curves_eV": {"HSE06": "over 2.5", "DD-r²SCAN": "over 2.5", "HISS": "over 2.5", "r²SCAN": "over 2.5"}, "Marcus's_barrier_eV": {"HSE06": "over 2.5", "DD-r²SCAN": "over 2.5", "HISS": "over 2.5", "r²SCAN": "over 2.5"}, "emitted_light_eV": {"HSE06": 6.35, "DD-r²SCAN": 7.34, "HISS": 7.01, "r²SCAN": 5.58}, "its_width_at_0_K_eV": {"HSE06": 0.85, "DD-r²SCAN": 0.88, "HISS": 0.88, "r²SCAN": 0.85}, "doubts_on_the_cross_section": "In HSE06 the capture releases over three times its relaxation energy, where one vibration gives far too little, and other routes usually take over.", "direct_multiphonon_cross_section_at_300_K_cm²": {"HSE06": "under 1e-24", "DD-r²SCAN": "under 1e-24", "HISS": "under 1e-24", "r²SCAN": "under 1e-24"}, "in_HSE06": {"coupling_eV_per_u½Å": 0.019, "coupling_taken_at": "Y_Al–H_i(0)", "Sommerfeld_factor_at_300_K": 1.0}}, "agreement_between_methods": {"the_level_lies": {"in the gap's upper half": "HSE06, DD-r²SCAN, HISS and r²SCAN"}, "the_lower_barrier_on_the_curves_is": {"the electron's": "HSE06, DD-r²SCAN, HISS and r²SCAN"}, "the_electron's_capture_is": {"not inverted": "HSE06, DD-r²SCAN, HISS and r²SCAN"}, "the_hole's_capture_is": {"inverted": "HSE06, DD-r²SCAN, HISS and r²SCAN"}, "range_of_λ_among_the_hybrids_as_percent_of_its_mean": 13}, "atoms_in_HSE06": {"orbital_that_takes_the_carrier": "By Löwdin's projections at x = 0.5 and one k-point, which can make like atoms differ, it has 45% on Y1 (mostly d) and 6% on Al4 (mostly p), and 13% on the half of the atoms that is furthest from the defect.", "bonds_and_near_distances_that_change_most_Å_from_+1_to_0": ["O10–Y1 3.073 → 3.216", "Al4–O14 1.957 → 2.098", "Al4–O13 1.958 → 2.093", "Al4–O12 1.952 → 2.079", "O11–Y1 3.100 → 3.224", "O10–Al5 2.062 → 1.941"], "columns": "atom | place at x = 0, in Å from the defect's middle | move to x = 1, in Å | moments at x = 0 and 1, in μB | Bader charges likewise", "nearest_atoms": ["H1 | -0.13 0.93 -1.25 | -0.04 0.04 -0.02 | 0.00 0.00 | 0.62 0.62", "Y1 | 0.13 -0.93 1.25 | -0.02 0.01 0.03 | 0.00 0.38 | 2.22 1.80", "O1 | -0.62 0.55 -0.48 | -0.01 0.03 -0.02 | 0.00 0.01 | -1.53 -1.54", "O2 | 0.96 0.44 -2.51 | 0.01 0.00 -0.01 | 0.00 0.00 | -1.70 -1.71", "O3 | 1.18 -2.59 1.82 | 0.02 -0.02 -0.01 | 0.00 0.03 | -1.64 -1.67", "O4 | -1.85 -1.02 1.79 | -0.04 -0.01 0.00 | 0.00 0.02 | -1.65 -1.67", "O5 | 0.97 0.86 1.84 | 0.02 0.03 0.00 | 0.00 0.02 | -1.65 -1.67", "Al1 | 0.12 -1.07 -1.75 | 0.01 0.00 0.04 | 0.00 0.01 | 2.58 2.58", "O6 | -1.56 1.72 -2.56 | 0.00 0.00 -0.01 | 0.00 0.00 | -1.72 -1.72", "Al2 | 0.15 2.02 0.58 | 0.00 -0.01 0.00 | 0.00 0.01 | 2.58 2.58", "O7 | 1.60 -0.98 -0.47 | 0.02 0.00 -0.01 | 0.00 0.01 | -1.67 -1.68", "Al3 | -2.37 0.46 -1.28 | 0.00 0.00 0.00 | 0.00 0.00 | 2.59 2.59", "O8 | -0.69 -2.21 -0.46 | -0.01 -0.03 -0.01 | 0.00 0.01 | -1.68 -1.69", "O9 | 1.74 1.95 -0.38 | 0.00 0.00 -0.01 | 0.00 0.00 | -1.72 -1.72", "O10 | 1.72 -0.82 3.88 | 0.14 0.01 0.10 | 0.00 0.07 | -1.72 -1.78", "O11 | -0.62 -2.39 3.88 | -0.06 -0.12 0.08 | 0.00 0.06 | -1.72 -1.77", "Al4 | 0.10 -0.94 4.79 | 0.01 -0.01 -0.20 | 0.00 0.14 | 2.59 2.48", "Al5 | 2.48 0.47 5.29 | 0.00 -0.02 0.01 | 0.00 0.01 | 2.59 2.59", "O12 | 0.83 -2.19 6.10 | 0.01 0.00 -0.01 | 0.00 0.00 | -1.73 -1.72", "O13 | 0.82 0.33 6.10 | 0.00 0.01 -0.01 | 0.00 0.00 | -1.73 -1.72", "O14 | -1.35 -0.93 6.11 | -0.01 -0.01 -0.01 | 0.00 0.00 | -1.73 -1.72"]}, "curves_in_HSE06": {"columns": "x | Q in u½Å | the cell's energy in eV above its own minimum, of Y_Al–H_i(+1) | of Y_Al–H_i(0). Brackets mark a point that the curve leaves out, as one charge's electrons are changing their state there or before it, and a dash one that wasn't obtained.", "points": ["-1.41 | -2.42 | 2.606 | (2.837)", "-1.04 | -1.79 | 1.405 | (1.655)", "-0.69 | -1.18 | 0.604 | (0.868)", "-0.34 | -0.58 | 0.143 | (0.411)", "0.00 | 0.00 | 0.000 | (0.244)", "0.25 | 0.43 | 0.078 | (0.217)", "0.50 | 0.86 | 0.308 | 0.142", "0.75 | 1.29 | 0.689 | 0.044", "1.00 | 1.72 | 1.217 | 0.000", "1.46 | 2.51 | 2.584 | 0.192", "1.81 | 3.10 | 3.913 | 0.620", "2.19 | 3.76 | 5.680 | 1.414", "2.58 | 4.42 | 7.813 | 2.609"]}, "host_crystal": {"primitive_cell_Å": ["-4.7596 0.0000 0.0000", "2.3798 -4.1219 0.0000", "-2.3798 1.3740 4.3321"], "supercell_matrix": [[-2, -3, -1], [0, 2, -1], [3, 0, -1]], "nearest_image_Å": 12.7, "means_over_directions_in_r²SCAN": {"optical_permittivity": 3.1, "static_permittivity": 10.1, "mean_longitudinal_optical_phonon_meV": 108}, "masses_of_one_band_and_valley_in_HSE06": {"electron": {"density_of_states": 0.38, "harmonic_mean": 0.38}, "hole": {"density_of_states": 2.1, "harmonic_mean": 0.9}}}, "notes_on_the_results": {"notes_with_values_in_HSE06_unless_they_name_another_method": ["This Y_Al–H_i(0) lies 1.61 eV above the lowest that was found at that charge, and so is metastable. The level between the two charges' lowest states is at 6.35 eV from the valence band's edge.", "Y_Al–H_i(0) is never the lowest charge (a negative U), by at least 1.10 eV: +1 and -1 are equal at 5.25 eV from the valence band's edge."]}, "run_times": ["HSE06 relaxation and search for lower electronic states in our DFT code, 4 runs (191 atoms): 18 to 40 s each on one H100.", "HSE06 in our DFT code: both charges' relaxations, the points of both curves, and the searches for lower electronic states (191 atoms): 148 s on one H100.", "HSE06 relaxation of the perfect supercell, and band edges in the primitive cell, in our DFT code (190 atoms): 22 s on one H200.", "HSE06 electron–phonon couplings with the band edges in our DFT code (191 atoms): 73 s on one H100.", "DD-r²SCAN in our DFT code: both charges' relaxations, the points of both curves, and the searches for lower electronic states (191 atoms): 213 s on one H100.", "DD-r²SCAN relaxation of the perfect supercell, and band edges in the primitive cell, in our DFT code (190 atoms): 14 s on one H200.", "HISS in our DFT code: both charges' relaxations, the points of both curves, and the searches for lower electronic states (191 atoms): 208 s on one H100.", "HISS relaxation of the perfect supercell, and band edges in the primitive cell, in our DFT code (190 atoms): 28 s on one H200.", "r²SCAN in our DFT code: both charges' relaxations, the points of both curves, and the searches for lower electronic states (191 atoms): 719 s on 32 vCPUs (AMD EPYC 9755).", "r²SCAN relaxation of the perfect supercell, and band edges in the primitive cell, in our DFT code (190 atoms): 12 s on 32 vCPUs (AMD EPYC)."]}